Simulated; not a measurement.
{"formula": "CdAsP", "space_group": "I2_12_12_1", "property": "lattice thermal conductivity", "of": {"temperature_K": 600}, "method": {"name": "the phonons' Boltzmann equation with three-phonon, four-phonon and isotope scattering, and wave-like tunnelling between branches, on forces from r²SCAN", "program": "The DFT code, phono3py 4.13 and FourPhonon 1.3, with our own scripts for the force constants", "known_error": "In our test of r²SCAN near 300 K on 44 crystals that are bonded in three dimensions, it lay typically 13% above single crystals' measured values and 50% above polycrystals', and one in ten was off by a factor of 2."}, "notes": ["As and P are ordered here on sites with like surroundings, over which a real sample may mix them at random. The conductivity is the ordered model's. Scattering by disorder is left out, so the disordered alloy's may be several times lower, above all where it mixes unlike masses.", "The conductivity is a mean over directions, for the perfect lattice as it is at 0 K, whether or not that survives to this temperature.", "The force constants were fitted to the forces in 244 randomly displaced supercells, with Born charges found by perturbation theory with r²SCAN.", "The strongest bonds set the cubic forces' share, which says little of a loosely held atom.", "The carriers' medians are weighted by the heat that each mode carries, and that of the free path needn't be the product of the other two. These medians follow whichever modes still carry the heat, so more scattering can raise them.", "Branches are counted from the lowest at each wavevector.", "The phonons' mesh has 1,890 wavevectors, and a listed mode's share of the heat is that of all its equivalent wavevectors together. The modes nearest Γ also stand for the longer waves that the mesh misses, so their shares, and those of the lowest frequencies, depend on the mesh.", "Tunnelling between branches is in the conductivity, and is left out of the shares of the heat and of the medians.", "The grains' walls are taken to scatter every phonon. The values by axis within one grain have the bulk crystal's tunnelling.", "Wavevectors q are in the reciprocal axes of the conventional cell."], "structure": {"cell": {"a": 4.594, "b": 7.627, "c": 8.175}, "sites": [["Cd", "4a", 0.1351, 0, 0.25], ["As", "4b", 0.25, 0.5579, 0], ["P", "4c", 0, 0.25, 0.6711]], "relaxed_in": "r²SCAN", "starting_structure": "a calculated one from the Materials Project"}, "values": {"conductivity_W_per_m_K": 2.0, "conductivity_by_axis_W_per_m_K": {"a": 2.7, "b": 1.6, "c": 1.8}, "isotopically_pure_conductivity_W_per_m_K": 2.0, "conductivity_in_100_nm_grains_W_per_m_K": 1.4, "conductivity_by_axis_within_one_100_nm_grain_W_per_m_K": {"a": 2.0, "b": 0.94, "c": 1.2}, "frequency_below_which_heat_is_carried_in_100_nm_grains_cm-1": {"50%": 46, "90%": 106}, "percent_of_heat_by_the_lowest_three_branches_in_100_nm_grains": 67, "lattice_thermal_diffusivity_mm2_per_s": 1.2, "isochoric_heat_capacity_MJ_per_m3_K": 1.7, "heat_carriers": {"median_free_path_nm": 32, "median_speed_km_per_s": 2.0, "median_lifetime_ps": 16, "percent_of_heat_capacity_that_carries_half_the_heat": 0.62}, "frequency_below_which_heat_is_carried_cm-1": {"50%": 31, "90%": 96}, "percent_of_heat_by_frequency_cm-1": {"0 to 20": 25, "20 to 40": 36, "40 to 60": 12, "60 to 80": 9, "80 to 100": 8, "100 to 120": 5, "over 120": 3}, "percent_of_heat_by_branch": {"1": 36, "2": 21, "3": 21, "4": 4, "5": 6, "6": 3, "7 to 18": 9}, "modes_that_carry_the_most_heat": [{"branch": 1, "at": "q = (1/15, 1/9, 0)", "equivalent_wavevectors": 4, "frequency_cm-1": 13, "speed_km_per_s": 2.0, "lifetime_ps": 180, "percent_of_heat": 3.4}, {"branch": 1, "at": "q = (1/15, 0, 1/7)", "equivalent_wavevectors": 4, "frequency_cm-1": 14, "speed_km_per_s": 1.8, "lifetime_ps": 180, "percent_of_heat": 3.2}, {"branch": 3, "at": "q = (0, 1/9, 0)", "equivalent_wavevectors": 2, "frequency_cm-1": 16, "speed_km_per_s": 3.2, "lifetime_ps": 110, "percent_of_heat": 3.0}, {"branch": 1, "at": "q = (0, 1/9, 1/7)", "equivalent_wavevectors": 4, "frequency_cm-1": 11, "speed_km_per_s": 1.8, "lifetime_ps": 140, "percent_of_heat": 2.4}, {"branch": 3, "at": "q = (1/15, 0, 0)", "equivalent_wavevectors": 2, "frequency_cm-1": 21, "speed_km_per_s": 4.3, "lifetime_ps": 42, "percent_of_heat": 2.2}, {"branch": 2, "at": "q = (1/15, 1/9, 1/7)", "equivalent_wavevectors": 8, "frequency_cm-1": 21, "speed_km_per_s": 2.2, "lifetime_ps": 46, "percent_of_heat": 2.1}, {"branch": 1, "at": "q = (0, 0, 1/7)", "equivalent_wavevectors": 2, "frequency_cm-1": 15, "speed_km_per_s": 2.4, "lifetime_ps": 94, "percent_of_heat": 1.9}, {"branch": 1, "at": "q = (1/15, 1/9, 1/7)", "equivalent_wavevectors": 8, "frequency_cm-1": 16, "speed_km_per_s": 2.1, "lifetime_ps": 46, "percent_of_heat": 1.9}], "heat_capacity_weighted_anharmonic_linewidth_percent_of_frequency": 3.5, "cubic_forces_at_classical_thermal_displacements_percent_of_harmonic": 24, "four_phonon_percent_of_heat_carrying_phonons_scattering": 14, "tunnelling_percent_of_conductivity": 6}, "ground_state": {"method": "r²SCAN", "program": "dft", "energy_above_hull_meV_per_atom": 30, "magnetic_order": "none"}, "notes_on_the_results": {"notes": ["The conductivity would be 16% higher without four-phonon scattering, and unchanged in the relaxation-time approximation.", "Our own correction for the longest sound waves, which phono3py's mesh samples poorly, gives 12% of the conductivity.", "Tunnelling isn't calculated again for the mean values without four-phonon scattering, with one isotope of each element and in grains, but is held at 0.12 W/(m K).", "By the fitted force constants, the lowest optical mode at Γ is 58 cm⁻¹, with 72% of its kinetic energy on Cd, 16% on As and 12% on P; and the lowest mode of the waves that double the cell, at the zone-boundary point q = (0, 0, 1), is 30 cm⁻¹, with 89% of its kinetic energy on Cd. Under 40 cm⁻¹ the fit can be off by tens of cm⁻¹, and can hide a weak instability.", "A separate calculation of its harmonic spectrum, by frozen waves, found no imaginary mode at its own wavevectors.", "The remaining notes are on the crystal's structure and ground state.", "At its size, the gap in r²SCAN is typically 20 to 40% too narrow, by our tests, and can be under half the real one."]}, "run_times": {"this_property": ["Drawing of randomly displaced supercells: 1 s on 4 vCPUs (AMD EPYC).", "r²SCAN single point, 246 runs: from 10 s (18 atoms, 12 k-points) to 51 s (30 atoms, 12 k-points) on 4 vCPUs (AMD EPYC), summing to 1.8 h.", "r²SCAN single point, 2 runs (30 atoms, 3×3×3 k-mesh): 24 to 28 s each on 16 vCPUs (AMD EPYC).", "r²SCAN DFPT permittivity and Born charges with their ground state (6 atoms, 160 k-points, 640-point k-mesh for the density and further k-points of its own for the field's response): 38 s on 16 vCPUs (AMD EPYC).", "phono3py and FourPhonon, phonon Boltzmann transport with three-phonon scattering and randomly sampled four-phonon processes, after a fit of force constants to given forces (6 atoms, 1,890 three-phonon q-points): 3.5 min on 16 vCPUs (Intel Xeon).", "Together these used 8.6 vCPU-hours."]}}